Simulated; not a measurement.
{"formula": "Cu2InAlS4", "space_group": "I-4", "property": "point defect", "of": {"defect": "Cu vacancy", "site": ["Cu", "2c", 0, 0.5, 0.25]}, "method": {"name": "HSE06 supercell at one k-point, with the atoms held where r²SCAN left them after a search in PBEsol, and corrected for its size", "program": "VASP 6.6.1, with our DFT code for the band gap and the permittivities, and pydefect 0.10.1 for the correction"}, "notes": ["A shallow level's depth isn't the hybrid's own, since the model takes its mass and permittivity from the study in r²SCAN.", "The remaining notes are on the crystal's structure and ground state.", "r²SCAN puts Cu's and Ag's filled d levels too high, so such a compound's gap is typically 0.6 to 1.1 eV too narrow, and can close."], "caution": "Some of these results are doubtful; see the notes after them.", "values": {"host_band_gap_eV": 2.06, "stable_charges": [0, -1], "transition_levels": [{"charges": "0/-1", "above_valence_band_eV": 0.14, "below_conduction_band_eV": 1.92, "kind": "shallow acceptor"}]}, "structure": {"cell": {"a": 5.406, "c": 10.805}, "sites": [["Cu", "2a", 0, 0, 0], ["Cu", "2c", 0, 0.5, 0.25], ["In", "2b", 0, 0, 0.5], ["Al", "2d", 0, 0.5, 0.75], ["S", "8g", 0.2319, 0.2399, 0.8674]], "relaxed_in": "r²SCAN", "starting_structure": "a calculated one from the Materials Project"}, "ground_state": {"method": "r²SCAN", "program": "our DFT code", "energy_above_hull_meV_per_atom": 5, "magnetic_order": "none"}, "notes_on_the_results": {"notes": ["Charges from +1 to −1 were calculated, in a supercell of 48 atoms whose images lie 10.1 Å apart. There, at one mean-value k-point, away from Γ, VASP relaxed seven defect structures with PBEsol, and then, with r²SCAN, the best at each charge that the defect held. A relaxation stops, often at its first step in the second functional, once it is predicted to gain under 4 meV more in the first or 8 meV in the second, and that gain is counted. One that runs out of steps may have up to 50 meV left. The size correction (after Kumagai and Oba) uses a static permittivity of 9.2 to 9.7 by axis. Of two sites it is on the one that is lowest at a charge of −1, by 0.04 eV in PBEsol. Its other charges were started only there, and on another site its levels may differ.", "VASP then ran HSE06 on two of the defect's structures and on the perfect cell, with the atoms held. Those are the states that were stable in r²SCAN or might become so, and the hybrid hasn't tested any other charge. The valence-band top is the perfect cell's highest level, moved by r²SCAN's step from its k-point to the true top, and the gap of 2.1 eV is HSE06's by our DFT code.", "As the Fermi level rises through the gap, the defect's charge goes from 0 to −1. (0/−1) is shallow: no deeper state of its hole was found, and a hydrogen-like model with a calculated band mass of 0.92 free-electron masses binds it by roughly 0.14 eV. No positive state was found to be stable in the gap.", "Counting from the valence-band top, the study from r²SCAN's energies, in the same gap, has (0/−1) shallow, about 0.14 eV from the valence-band top by a hydrogen-like model.", "At a charge of −1, its 4 nearest S (at first 2.32 Å away) move by under 0.05 Å on average.", "In HSE06 some of the charge is in a band at a charge of 0, so that state is left out.", "These further numbers aren't settled. A state at a charge of 0 isn't counted, since some of the charge is in a band. If it is counted, then by HSE06's own states, at 0 and −1, (0/−1) lies 0.19 eV above the valence-band top. The energy of so spread a hole depends on the cell. At its one k-point, the perfect crystal's highest filled level lies 0.11 eV below the valence-band top, and the hole gains up to 0.14 eV by exchange with itself."], "on_the_method": {"known_error": "This sort of defect wasn't checked systematically, but donors' levels deeper than 0.1 eV were 0.3 eV from measured ones on average, and anion vacancies' 0.5 eV."}}, "run_times": {"this_property": ["Our DFT code, r²SCAN single point (8 atoms, 75 k-points): 6 s on 4 vCPUs (Intel Xeon 6975P-C).", "Our DFT code, HSE06 single point (8 atoms, 5×5×5 k-mesh): 42 s on 16 vCPUs (AMD EPYC).", "Our DFT code, r²SCAN single point with band energies (8 atoms, 128 k-points, bands at 4 k-points): 8 s on 4 vCPUs (AMD EPYC).", "Our DFT code, r²SCAN DFPT Γ-point phonons, permittivity and Born charges with their ground state (8 atoms, 128 k-points, further k-points of its own for the field's response): 32 s on 16 vCPUs (AMD EPYC 9R45).", "pydefect, finite-size charge corrections, 7 runs: 2 to 3 s each on 4 vCPUs, summing to 19 s.", "Its runs, timed or not, include those on the perfect crystal, and the semilocal search for the defect's structures."]}}